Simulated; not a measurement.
{"formula": "CaAu10Ga2", "space_group": "Fmmm", "property": "optical response and colour of a metal", "method": {"name": "r²SCAN", "program": "dft", "known_error": "In our tests on 21 metals, its reflectance near 633 nm missed the measured one by 4 percentage points in the median, but by 19 to 28 in copper, TiN and AuAl₂, and in an earlier test by 38 in VN."}, "notes": ["The spectrum is that of independent particles, without local fields or spin–orbit coupling. The free electrons' damping isn't calculated, but taken as 0.1 eV. The transitions between bands are smeared by 0.1 eV, and their lifetimes, which would smooth peaks and dips, are left out.", "A reflectance is a flat surface's at normal incidence, and the colour is that of its mirror reflection in daylight. They and ε are means over polarisations. The film is free-standing and has that mean ε, and the sunlight is AM1.5G. The sphere is far smaller than the wavelength, and a value for a range is a mean over photon energy.", "r²SCAN puts the filled d bands of Au too high, so any transitions from them begin too low, in a true metal by some tenths of an eV.", "The lowest plasmon is taken as the first energy at which ε₁ rises through zero with an ε₂ under 2, or under 5 if that zero is sharp."], "values": {"unscreened_plasma_energy_of_free_electrons_eV": 5.1, "least_unscreened_plasma_energy_over_polarisations_eV": 4.52, "polarisation_of_plasmon_and_onset": "along a", "lowest_plasmon_eV": null, "interband_onset_eV": null, "reflectance_percent": {"450 nm": 61, "550 nm": 75, "633 nm": 75, "650 nm": 75}, "permittivity_at_633_nm": {"ε1": -17, "ε2": 17}, "interband_ε2": {"0.5 eV": 107, "0.75 eV": 79, "1 eV": 53, "1.25 eV": 34, "1.5 eV": 25, "2 eV": 15, "3 eV": 7.0, "5 eV": 5.1}, "plasmonic_quality_−ε1/ε2_at_633_nm": 1.0, "colour_CIELAB": {"L*": 89, "a*": -3, "b*": 10, "C*": 11}, "sunlight_absorbed_by_an_opaque_piece_percent": 26, "daylight_through_a_10_nm_film_percent": 30, "width_of_hyperbolic_range_eV": 0.0, "absorption_of_a_small_sphere_in_water_um2_per_um3": {"400 to 700 nm": 23, "700 to 1350 nm": 2.9}, "mean_interband_ε2_from_800_to_2500_nm": 56}, "structure": {"cell": {"a": 5.589, "b": 12.38, "c": 14.193}, "sites": [["Ca", "4a", 0, 0, 0], ["Au", "8e", 0.25, 0.25, 0], ["Au", "16m", 0, 0.1137, 0.3771], ["Au", "16m", 0, 0.1572, 0.1645], ["Ga", "8d", 0.25, 0, 0.25]], "relaxed_in": "r²SCAN", "starting_structure": "a calculated one from the Alexandria database"}, "ground_state": {"method": "r²SCAN", "program": "dft", "energy_above_hull_meV_per_atom": 42, "magnetic_order": "none"}, "notes_on_the_results": {"notes": ["The free electrons' plasma energy is 5.10 eV (5.5 along a, 5.2 along b and 4.5 along c). The plasmon is given for light polarised along a, where the crystal conducts best. That polarisation's ε₁ first rises through zero at 6.20 eV, but with an ε₂ of 3.7 that is too damped to count as a plasmon. With such a loss a zero counts only if its width is under a fifth of its energy, and this one's width is more than that energy. That polarisation has no plasmon up to 22 eV.", "For light polarised along a, the ε₂ of the transitions between bands is already over 1 at 0.3 eV, the lowest energy that is looked at, so no onset is given.", "At 633 nm, by axis, ε is −19 + 8.8i along a, −17 + 21i along b and −15 + 20i along c. Depending on the polarisation, it reflects 83% along a, 72% along b and 71% along c, a contrast of 12 points.", "The absorption of a small sphere of it in water has no strong, clear peak between 0.5 and 5 eV, but rises to 84 μm² per μm³ by 5 eV. The sphere's plasmon needs ε₁ near −3.5 and a small ε₂.", "From 7.35 eV to 7.85 eV, ε₁ is negative for one polarisation and positive for another, and that is the widest of several such stretches. But to count as hyperbolic it has to be larger in size than ε₂ in both, and no such range is 0.05 eV wide. Within that stretch it comes nearest at 7.60 eV, where ε is −0.23 + 3.4i along a, 0.55 + 4.0i along b and 0.31 + 3.2i along c."]}, "run_times": {"this_property": ["r²SCAN single point with independent-particle optics (13 atoms, 256 k-points, 128-point k-mesh for the optics, 192 bands, k·p interpolation between the k-points): 7.3 min on 4 vCPUs (Intel Xeon)."]}}